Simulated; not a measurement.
{"material": "amorphous Nb₀.₈Ta₀.₂O₂.₅ on 4H-SiC", "family": "amorphous insulators on GaN and silicon carbide", "design": {"channel": "4H-SiC", "host": "Nb", "guest": "Ta", "share": 0.2, "nitrogen": 0}, "what": "one periodic stack of amorphous Nb₀.₈Ta₀.₂O₂.₅ and 4H-SiC(0001), with two interfaces", "formula": "Nb21Ta5C120H24O77Si120", "method": "Quenched from the melt with the learned potential PET-MAD, and partly relaxed in r²SCAN with the channel's inner planes held. The barriers use this stack's line-up, HSE06 edges for the channel, and dielectric-dependent PBE0 edges for the vibrating glass. The channel is two mirrored halves, whose backs are capped with hydrogen and face each other across a gap.", "check_against_measurements": {"summary": "Barriers for holes were compared with 18 photoemission values from three groups, mostly of simple oxides on GaN. A change of insulator within one group's values was 0.63 eV off, against 1.03 eV for predicting no change, but among the metal oxides alone it was hardly better than predicting no change. Barriers for electrons failed the same check (1.6 eV off, no better than no change), and oxynitrides, the interface's own dipole and the other properties are unchecked.", "properties": {"barrier for holes": {"bar": "missed, with an error in a change of 0.63 eV, where 0.5 was allowed and predicting no change gives 1.03", "least_change_taken_as_resolved": "0.65 eV"}}, "failed": {"barrier for electrons": "an error in a change of 1.63 eV, against a bar of 0.50 and 1.60 for predicting no change"}}, "known_limit": "Against 12 measured cases on GaN and SiC, ten of this method's conduction edges were within about 0.8 eV, as often high as low. MgO's was about 3 eV too low, and that of an oxide of Al and Ti 1.5 eV too high. So a change in the barrier for electrons between insulators was no better than predicting none.", "caveats": ["By our own rule, a cell is partly crystallised if its cations' strongest Bragg peak is over half a perfect crystal's. Glassy ones have 0.15 to 0.4 of it, and some lie between.", "The hybrid's gaps of these glasses can miss those of real films by about 2 eV either way. Silica's is 9.9 eV against a measured 8.9 (Afanas'ev and Stesmans, 2000), and MgO's barriers on GaN are 2.3 eV for holes and 0.1 for electrons, against a measured 1.2 and 2.8 (Supardan and colleagues, 2019)."], "quench_ps": 13.8, "partly_crystallised": false, "strongest_bragg_peak_of_the_cations": 0.324, "barriers_ev": {"electrons": -0.256, "holes": 2.244}, "r2scan_gap_at_one_k_point_ev": 1.132, "largest_force_left_ev_angstrom": 0.89, "structure_from_learned_potential": {"lattice_angstrom": [[9.228, 5.328, 0.0], [-9.228, 5.328, 0.0], [0.0, 0.0, 51.268]], "sites_fractional": [["Si", 0.0075, 0.5052, 0.5356], ["Si", 0.1621, 0.835, 0.5362], ["Si", 0.004, 0.0039, 0.5326], ["Si", 0.1677, 0.3377, 0.5322], ["Si", 0.3371, 0.6732, 0.5318], ["Si", 0.3316, 0.1717, 0.5351], ["Si", 0.5048, 0.5062, 0.534], ["Si", 0.6659, 0.8352, 0.5343], ["Si", 0.5035, 1.0, 0.536], ["Si", 0.6658, 0.3327, 0.5347], ["Si", 0.8344, 0.673, 0.534], ["Si", 0.8325, 0.1726, 0.5353], ["C", 0.1677, 0.6721, 0.5224], ["C", 0.3339, 0.0024, 0.5249], ["C", 0.1685, 0.1711, 0.521], ["C", 0.3359, 0.5038, 0.5218], ["C", 0.5035, 0.8385, 0.521], ["C", 0.5, 0.3357, 0.5228], ["C", 0.6689, 0.6711, 0.5213], ["C", 0.8344, 0.0042, 0.5233], ["C", 0.6651, 0.1669, 0.5222], ["C", 0.8362, 0.5029, 0.5239], ["C", 0.001, 0.8359, 0.5214], ["C", 0.0003, 0.3372, 0.5222], ["Si", 0.1662, 0.6678, 0.4855], ["Si", 0.3335, 0.0003, 0.4865], ["Si", 0.1672, 0.1673, 0.4848], ["Si", 0.3341, 0.5006, 0.485], ["Si", 0.5011, 0.8349, 0.485], ["Si", 0.4998, 0.3333, 0.4857], ["Si", 0.6671, 0.6676, 0.4851], ["Si", 0.833, 0.0007, 0.4858], ["Si", 0.6659, 0.1661, 0.4856], ["Si", 0.834, 0.5003, 0.4861], ["Si", 0.0002, 0.8334, 0.4851], ["Si", 0.9994, 0.3339, 0.4854], ["C", 0.1667, 0.5, 0.4732], ["C", 0.3333, 0.8333, 0.4732], ["C", 0.1667, 1.0, 0.4732], ["C", 0.3333, 0.3333, 0.4732], ["C", 0.5, 0.6667, 0.4732], ["C", 0.5, 0.1667, 0.4732], ["C", 0.6667, 0.5, 0.4732], ["C", 0.8333, 0.8333, 0.4732], ["C", 0.6667, 1.0, 0.4732], ["C", 0.8333, 0.3333, 0.4732], ["C", 0.0, 0.6667, 0.4732], ["C", 0.0, 0.1667, 0.4732], ["Si", 0.1667, 0.5, 0.4363], ["Si", 0.3333, 0.8333, 0.4363], ["Si", 0.1667, 1.0, 0.4363], ["Si", 0.3333, 0.3333, 0.4363], ["Si", 0.5, 0.6667, 0.4363], ["Si", 0.5, 0.1667, 0.4363], ["Si", 0.6667, 0.5, 0.4363], ["Si", 0.8333, 0.8333, 0.4363], ["Si", 0.6667, 1.0, 0.4363], ["Si", 0.8333, 0.3333, 0.4363], ["Si", 0.0, 0.6667, 0.4363], ["Si", 0.0, 0.1667, 0.4363], ["C", 0.1667, 0.6667, 0.424], ["C", 0.3333, 0.0, 0.424], ["C", 0.1667, 0.1667, 0.424], ["C", 0.3333, 0.5, 0.424], ["C", 0.5, 0.8333, 0.424], ["C", 0.5, 0.3333, 0.424], ["C", 0.6667, 0.6667, 0.424], ["C", 0.8333, 0.0, 0.424], ["C", 0.6667, 0.1667, 0.424], ["C", 0.8333, 0.5, 0.424], ["C", 0.0, 0.8333, 0.424], ["C", 0.0, 0.3333, 0.424], ["Si", 0.1667, 0.6667, 0.3872], ["Si", 0.3333, 0.0, 0.3872], ["Si", 0.1667, 0.1667, 0.3872], ["Si", 0.3333, 0.5, 0.3872], ["Si", 0.5, 0.8333, 0.3872], ["Si", 0.5, 0.3333, 0.3872], ["Si", 0.6667, 0.6667, 0.3872], ["Si", 0.8333, 0.0, 0.3872], ["Si", 0.6667, 0.1667, 0.3872], ["Si", 0.8333, 0.5, 0.3872], ["Si", 0.0, 0.8333, 0.3872], ["Si", 0.0, 0.3333, 0.3872], ["C", 1.0, 0.5, 0.375], ["C", 0.1667, 0.8333, 0.375], ["C", 0.0, 0.0, 0.375], ["C", 0.1667, 0.3333, 0.375], ["C", 0.3333, 0.6667, 0.375], ["C", 0.3333, 0.1667, 0.375], ["C", 0.5, 0.5, 0.375], ["C", 0.6667, 0.8333, 0.375], ["C", 0.5, 1.0, 0.375], ["C", 0.6667, 0.3333, 0.375], ["C", 0.8333, 0.6667, 0.375], ["C", 0.8333, 0.1667, 0.375], ["Si", 1.0, 0.5, 0.3381], ["Si", 0.1667, 0.8333, 0.3381], ["Si", 0.0, 0.0, 0.3381], ["Si", 0.1667, 0.3333, 0.3381], ["Si", 0.3333, 0.6667, 0.3381], ["Si", 0.3333, 0.1667, 0.3381], ["Si", 0.5, 0.5, 0.3381], ["Si", 0.6667, 0.8333, 0.3381], ["Si", 0.5, 1.0, 0.3381], ["Si", 0.6667, 0.3333, 0.3381], ["Si", 0.8333, 0.6667, 0.3381], ["Si", 0.8333, 0.1667, 0.3381], ["C", 0.1667, 0.6667, 0.3258], ["C", 0.3333, 0.0, 0.3258], ["C", 0.1667, 0.1667, 0.3258], ["C", 0.3333, 0.5, 0.3258], ["C", 0.5, 0.8333, 0.3258], ["C", 0.5, 0.3333, 0.3258], ["C", 0.6667, 0.6667, 0.3258], ["C", 0.8333, 0.0, 0.3258], ["C", 0.6667, 0.1667, 0.3258], ["C", 0.8333, 0.5, 0.3258], ["C", 0.0, 0.8333, 0.3258], ["C", 0.0, 0.3333, 0.3258], ["H", 0.1667, 0.6667, 0.3049], ["H", 0.3333, 0.0, 0.3049], ["H", 0.1667, 0.1667, 0.3049], ["H", 0.3333, 0.5, 0.3049], ["H", 0.5, 0.8333, 0.3049], ["H", 0.5, 0.3333, 0.3049], ["H", 0.6667, 0.6667, 0.3049], ["H", 0.8333, 0.0, 0.3049], ["H", 0.6667, 0.1667, 0.3049], ["H", 0.8333, 0.5, 0.3049], ["H", 0.0, 0.8333, 0.3049], ["H", 0.0, 0.3333, 0.3049], ["Si", 0.9988, 0.5044, 0.9993], ["Si", 0.1664, 0.8348, 0.9996], ["Si", 0.9981, 0.0032, 0.9993], ["Si", 0.1654, 0.3346, 0.9996], ["Si", 0.3331, 0.6717, 0.9988], ["Si", 0.333, 0.1695, 0.9994], ["Si", 0.4979, 0.4994, 0.9989], ["Si", 0.6672, 0.8345, 0.9996], ["Si", 0.4991, 0.0011, 0.9999], ["Si", 0.6671, 0.3348, 0.9996], ["Si", 0.8329, 0.6702, 0.9995], ["Si", 0.8328, 0.1707, 0.9993], ["C", 0.1657, 0.6685, 0.0122], ["C", 0.3323, 0.002, 0.0118], ["C", 0.1657, 0.1678, 0.0121], ["C", 0.3325, 0.5026, 0.0112], ["C", 0.501, 0.8352, 0.012], ["C", 0.5002, 0.3344, 0.0119], ["C", 0.665, 0.6665, 0.0117], ["C", 0.8324, 0.0033, 0.012], ["C", 0.6661, 0.168, 0.0119], ["C", 0.8322, 0.503, 0.012], ["C", 1.0, 0.8366, 0.0117], ["C", 0.9996, 0.3369, 0.0117], ["Si", 0.1664, 0.6668, 0.0488], ["Si", 0.333, 0.0003, 0.0488], ["Si", 0.1664, 0.1666, 0.0488], ["Si", 0.3332, 0.5006, 0.0485], ["Si", 0.5003, 0.8335, 0.0488], ["Si", 0.5002, 0.3336, 0.0488], ["Si", 0.6662, 0.6662, 0.0487], ["Si", 0.8331, 0.0008, 0.0488], ["Si", 0.6666, 0.1667, 0.0489], ["Si", 0.8331, 0.5007, 0.0488], ["Si", 0.0001, 0.834, 0.0487], ["Si", 0.0001, 0.3341, 0.0487], ["C", 0.1667, 0.5, 0.0613], ["C", 0.3333, 0.8333, 0.0613], ["C", 0.1667, 1.0, 0.0613], ["C", 0.3333, 0.3333, 0.0613], ["C", 0.5, 0.6667, 0.0613], ["C", 0.5, 0.1667, 0.0613], ["C", 0.6667, 0.5, 0.0613], ["C", 0.8333, 0.8333, 0.0613], ["C", 0.6667, 1.0, 0.0613], ["C", 0.8333, 0.3333, 0.0613], ["C", 0.0, 0.6667, 0.0613], ["C", 0.0, 0.1667, 0.0613], ["Si", 0.1667, 0.5, 0.0982], ["Si", 0.3333, 0.8333, 0.0982], ["Si", 0.1667, 1.0, 0.0982], ["Si", 0.3333, 0.3333, 0.0982], ["Si", 0.5, 0.6667, 0.0982], ["Si", 0.5, 0.1667, 0.0982], ["Si", 0.6667, 0.5, 0.0982], ["Si", 0.8333, 0.8333, 0.0982], ["Si", 0.6667, 1.0, 0.0982], ["Si", 0.8333, 0.3333, 0.0982], ["Si", 0.0, 0.6667, 0.0982], ["Si", 0.0, 0.1667, 0.0982], ["C", 0.1667, 0.6667, 0.1105], ["C", 0.3333, 0.0, 0.1105], ["C", 0.1667, 0.1667, 0.1105], ["C", 0.3333, 0.5, 0.1105], ["C", 0.5, 0.8333, 0.1105], ["C", 0.5, 0.3333, 0.1105], ["C", 0.6667, 0.6667, 0.1105], ["C", 0.8333, 0.0, 0.1105], ["C", 0.6667, 0.1667, 0.1105], ["C", 0.8333, 0.5, 0.1105], ["C", 0.0, 0.8333, 0.1105], ["C", 0.0, 0.3333, 0.1105], ["Si", 0.1667, 0.6667, 0.1473], ["Si", 0.3333, 0.0, 0.1473], ["Si", 0.1667, 0.1667, 0.1473], ["Si", 0.3333, 0.5, 0.1473], ["Si", 0.5, 0.8333, 0.1473], ["Si", 0.5, 0.3333, 0.1473], ["Si", 0.6667, 0.6667, 0.1473], ["Si", 0.8333, 0.0, 0.1473], ["Si", 0.6667, 0.1667, 0.1473], ["Si", 0.8333, 0.5, 0.1473], ["Si", 0.0, 0.8333, 0.1473], ["Si", 0.0, 0.3333, 0.1473], ["C", 1.0, 0.5, 0.1595], ["C", 0.1667, 0.8333, 0.1595], ["C", 0.0, 0.0, 0.1595], ["C", 0.1667, 0.3333, 0.1595], ["C", 0.3333, 0.6667, 0.1595], ["C", 0.3333, 0.1667, 0.1595], ["C", 0.5, 0.5, 0.1595], ["C", 0.6667, 0.8333, 0.1595], ["C", 0.5, 1.0, 0.1595], ["C", 0.6667, 0.3333, 0.1595], ["C", 0.8333, 0.6667, 0.1595], ["C", 0.8333, 0.1667, 0.1595], ["Si", 1.0, 0.5, 0.1964], ["Si", 0.1667, 0.8333, 0.1964], ["Si", 0.0, 0.0, 0.1964], ["Si", 0.1667, 0.3333, 0.1964], ["Si", 0.3333, 0.6667, 0.1964], ["Si", 0.3333, 0.1667, 0.1964], ["Si", 0.5, 0.5, 0.1964], ["Si", 0.6667, 0.8333, 0.1964], ["Si", 0.5, 1.0, 0.1964], ["Si", 0.6667, 0.3333, 0.1964], ["Si", 0.8333, 0.6667, 0.1964], ["Si", 0.8333, 0.1667, 0.1964], ["C", 0.1667, 0.6667, 0.2088], ["C", 0.3333, 0.0, 0.2088], ["C", 0.1667, 0.1667, 0.2088], ["C", 0.3333, 0.5, 0.2088], ["C", 0.5, 0.8333, 0.2088], ["C", 0.5, 0.3333, 0.2088], ["C", 0.6667, 0.6667, 0.2088], ["C", 0.8333, 0.0, 0.2088], ["C", 0.6667, 0.1667, 0.2088], ["C", 0.8333, 0.5, 0.2088], ["C", 0.0, 0.8333, 0.2088], ["C", 0.0, 0.3333, 0.2088], ["H", 0.1667, 0.6667, 0.2296], ["H", 0.3333, 0.0, 0.2296], ["H", 0.1667, 0.1667, 0.2296], ["H", 0.3333, 0.5, 0.2296], ["H", 0.5, 0.8333, 0.2296], ["H", 0.5, 0.3333, 0.2296], ["H", 0.6667, 0.6667, 0.2296], ["H", 0.8333, 0.0, 0.2296], ["H", 0.6667, 0.1667, 0.2296], ["H", 0.8333, 0.5, 0.2296], ["H", 0.0, 0.8333, 0.2296], ["H", 0.0, 0.3333, 0.2296], ["O", 0.3329, 0.5719, 0.8223], ["O", 0.1678, 0.8271, 0.9674], ["Ta", 0.8129, 0.8291, 0.9416], ["O", 0.9585, 0.3054, 0.9246], ["Nb", 0.4788, 0.3184, 0.6337], ["Nb", 0.2343, 0.5426, 0.8553], ["O", 0.6826, 0.8299, 0.968], ["Nb", 0.6705, 0.536, 0.8576], ["O", 0.8652, 0.0059, 0.9246], ["O", 0.5495, 0.6945, 0.7841], ["O", 0.5215, 0.4534, 0.6605], ["Nb", 0.6666, 0.6431, 0.5923], ["O", 0.1768, 0.7106, 0.9244], ["O", 0.3264, 0.3114, 0.6134], ["O", 0.4905, 0.8234, 0.923], ["O", 0.8246, 0.1901, 0.5666], ["O", 0.36, 0.1442, 0.6516], ["O", 0.1697, 0.2115, 0.9241], ["O", 0.6382, 0.5668, 0.8218], ["O", 0.6597, 0.3162, 0.5662], ["Ta", 0.9241, 0.1269, 0.6359], ["O", 0.4868, 0.4828, 0.9672], ["O", 0.9051, 0.0125, 0.7005], ["O", 0.8694, 0.4074, 0.6073], ["O", 0.2071, 0.3641, 0.8695], ["O", 0.0913, 0.6065, 0.6331], ["O", 0.35, 0.6884, 0.5633], ["O", 0.9663, 0.8066, 0.9256], ["O", 0.3087, 0.1294, 0.8755], ["Nb", 0.0049, 0.1805, 0.9413], ["O", 0.5144, 0.5504, 0.8748], ["O", 0.2524, 0.8482, 0.6646], ["Nb", 0.72, 0.2377, 0.5949], ["O", 0.8635, 0.5068, 0.9241], ["O", 0.8449, 0.6883, 0.9673], ["O", 0.1337, 0.8287, 0.568], ["O", 0.7865, 0.9354, 0.6491], ["O", 0.8443, 0.6491, 0.8671], ["Nb", 0.179, 0.2142, 0.5891], ["O", 0.3703, 0.4124, 0.7719], ["O", 0.3731, 0.9996, 0.92], ["O", 0.029, 0.0125, 0.5643], ["O", 0.3841, 0.6564, 0.6628], ["O", 0.6649, 0.2193, 0.9157], ["O", 0.3352, 0.1839, 0.9675], ["O", 0.4279, 0.8826, 0.6201], ["O", 0.0706, 0.315, 0.6125], ["O", 0.3635, 0.6873, 0.879], ["O", 0.8419, 0.1871, 0.9672], ["O", 0.6716, 0.7147, 0.9169], ["Nb", 0.1792, 0.9815, 0.6622], ["O", 0.3516, 0.5029, 0.9234], ["O", 0.1611, 0.3203, 0.9677], ["Ta", 0.0212, 0.8761, 0.5933], ["O", 0.2515, 0.3717, 0.6766], ["O", 0.5255, 0.5236, 0.5654], ["Nb", 0.799, 0.3252, 0.94], ["O", 0.0743, 0.5389, 0.8501], ["Ta", 0.2931, 0.7316, 0.6424], ["Nb", 0.4752, 0.8047, 0.5898], ["O", 0.5753, 0.3382, 0.8689], ["Nb", 0.0107, 0.6756, 0.9411], ["O", 0.5736, 0.2239, 0.6179], ["Nb", 0.3598, 0.8535, 0.9427], ["Nb", 0.4691, 0.5431, 0.8033], ["O", 0.0785, 0.0967, 0.6534], ["Nb", 0.3288, 0.4169, 0.7369], ["O", 0.3354, 0.6943, 0.9676], ["O", 0.1481, 0.9266, 0.6206], ["Nb", 0.4753, 0.659, 0.9055], ["O", 0.1893, 0.0782, 0.6935], ["O", 0.289, 0.6231, 0.6077], ["O", 0.986, 0.5112, 0.9674], ["O", 0.6234, 0.4857, 0.6115], ["O", 0.4876, 0.9937, 0.9682], ["O", 0.6441, 0.7016, 0.6893], ["O", 0.012, 0.0597, 0.6068], ["Ta", 0.8236, 0.8572, 0.6786], ["O", 0.3732, 0.3315, 0.8321], ["O", 0.8363, 0.6956, 0.5658], ["Nb", 0.4836, 0.1371, 0.8928], ["O", 0.3602, 0.5792, 0.7173], ["Nb", 0.0977, 0.199, 0.6892], ["O", 0.3084, 0.1824, 0.5671], ["O", 0.9699, 0.8197, 0.6697], ["Nb", 0.4445, 0.5407, 0.6854], ["O", 0.1684, 0.3387, 0.5646], ["O", 0.5147, 0.9827, 0.5683], ["O", 0.6782, 0.331, 0.9678], ["O", 0.5227, 0.042, 0.8708], ["O", 0.7686, 0.116, 0.6162], ["O", 0.9592, 0.2335, 0.6667], ["Nb", 0.3559, 0.3303, 0.9426], ["O", 0.4562, 0.3171, 0.9161], ["O", 0.0415, 0.516, 0.5674], ["O", 0.6491, 0.8225, 0.5663], ["O", 0.1436, 0.2727, 0.7253], ["Nb", 0.0802, 0.4909, 0.6031], ["O", 0.4543, 0.408, 0.7134], ["Nb", 0.3591, 0.3155, 0.8665], ["O", 0.5673, 0.7228, 0.61], ["O", 0.983, 0.0055, 0.9673], ["O", 0.85, 0.7638, 0.6111]]}, "structure_after_r2scan": {"lattice_angstrom": [[9.228, 5.328, 0.0], [-9.228, 5.328, 0.0], [0.0, 0.0, 51.268]], "sites_fractional": [["Si", 0.0064, 0.5013, 0.5358], ["Si", 0.1616, 0.831, 0.536], ["Si", 0.0036, 0.0001, 0.533], ["Si", 0.1671, 0.335, 0.5333], ["Si", 0.3359, 0.6703, 0.5321], ["Si", 0.3318, 0.1684, 0.5352], ["Si", 0.5041, 0.5018, 0.534], ["Si", 0.6659, 0.8316, 0.5346], ["Si", 0.5042, 0.9973, 0.5365], ["Si", 0.6667, 0.3286, 0.5357], ["Si", 0.834, 0.6686, 0.5343], ["Si", 0.8335, 0.1679, 0.5351], ["C", 0.1669, 0.6685, 0.5224], ["C", 0.3342, 0.9994, 0.5252], ["C", 0.168, 0.1688, 0.5215], ["C", 0.3351, 0.5008, 0.5223], ["C", 0.503, 0.8354, 0.5215], ["C", 0.5011, 0.3323, 0.5231], ["C", 0.6685, 0.6676, 0.5217], ["C", 0.8345, 0.0004, 0.5233], ["C", 0.666, 0.164, 0.5225], ["C", 0.8355, 0.4995, 0.5243], ["C", 0.0001, 0.8326, 0.5216], ["C", 0.0005, 0.334, 0.5225], ["Si", 0.166, 0.6671, 0.4855], ["Si", 0.3338, 0.9997, 0.4864], ["Si", 0.1669, 0.1671, 0.485], ["Si", 0.3337, 0.4999, 0.4852], ["Si", 0.5011, 0.8345, 0.4851], ["Si", 0.5002, 0.3327, 0.4858], ["Si", 0.6671, 0.6671, 0.4852], ["Si", 0.8331, 0.9999, 0.4858], ["Si", 0.666, 0.1656, 0.4858], ["Si", 0.8338, 0.4996, 0.4862], ["Si", 0.9999, 0.8328, 0.4852], ["Si", 0.9996, 0.3334, 0.4855], ["C", 0.1667, 0.5, 0.4732], ["C", 0.3333, 0.8333, 0.4732], ["C", 0.1667, 1.0, 0.4732], ["C", 0.3333, 0.3333, 0.4732], ["C", 0.5, 0.6667, 0.4732], ["C", 0.5, 0.1667, 0.4732], ["C", 0.6667, 0.5, 0.4732], ["C", 0.8333, 0.8333, 0.4732], ["C", 0.6667, 1.0, 0.4732], ["C", 0.8333, 0.3333, 0.4732], ["C", 0.0, 0.6667, 0.4732], ["C", 0.0, 0.1667, 0.4732], ["Si", 0.1667, 0.5, 0.4363], ["Si", 0.3333, 0.8333, 0.4363], ["Si", 0.1667, 1.0, 0.4363], ["Si", 0.3333, 0.3333, 0.4363], ["Si", 0.5, 0.6667, 0.4363], ["Si", 0.5, 0.1667, 0.4363], ["Si", 0.6667, 0.5, 0.4363], ["Si", 0.8333, 0.8333, 0.4363], ["Si", 0.6667, 1.0, 0.4363], ["Si", 0.8333, 0.3333, 0.4363], ["Si", 0.0, 0.6667, 0.4363], ["Si", 0.0, 0.1667, 0.4363], ["C", 0.1667, 0.6667, 0.424], ["C", 0.3333, 0.0, 0.424], ["C", 0.1667, 0.1667, 0.424], ["C", 0.3333, 0.5, 0.424], ["C", 0.5, 0.8333, 0.424], ["C", 0.5, 0.3333, 0.424], ["C", 0.6667, 0.6667, 0.424], ["C", 0.8333, 0.0, 0.424], ["C", 0.6667, 0.1667, 0.424], ["C", 0.8333, 0.5, 0.424], ["C", 0.0, 0.8333, 0.424], ["C", 0.0, 0.3333, 0.424], ["Si", 0.1667, 0.6667, 0.3872], ["Si", 0.3333, 0.0, 0.3872], ["Si", 0.1667, 0.1667, 0.3872], ["Si", 0.3333, 0.5, 0.3872], ["Si", 0.5, 0.8333, 0.3872], ["Si", 0.5, 0.3333, 0.3872], ["Si", 0.6667, 0.6667, 0.3872], ["Si", 0.8333, 0.0, 0.3872], ["Si", 0.6667, 0.1667, 0.3872], ["Si", 0.8333, 0.5, 0.3872], ["Si", 0.0, 0.8333, 0.3872], ["Si", 0.0, 0.3333, 0.3872], ["C", 1.0, 0.5, 0.375], ["C", 0.1667, 0.8333, 0.375], ["C", 0.0, 0.0, 0.375], ["C", 0.1667, 0.3333, 0.375], ["C", 0.3333, 0.6667, 0.375], ["C", 0.3333, 0.1667, 0.375], ["C", 0.5, 0.5, 0.375], ["C", 0.6667, 0.8333, 0.375], ["C", 0.5, 1.0, 0.375], ["C", 0.6667, 0.3333, 0.375], ["C", 0.8333, 0.6667, 0.375], ["C", 0.8333, 0.1667, 0.375], ["Si", 1.0, 0.5, 0.3381], ["Si", 0.1667, 0.8333, 0.3381], ["Si", 0.0, 0.0, 0.3381], ["Si", 0.1667, 0.3333, 0.3381], ["Si", 0.3333, 0.6667, 0.3381], ["Si", 0.3333, 0.1667, 0.3381], ["Si", 0.5, 0.5, 0.3381], ["Si", 0.6667, 0.8333, 0.3381], ["Si", 0.5, 1.0, 0.3381], ["Si", 0.6667, 0.3333, 0.3381], ["Si", 0.8333, 0.6667, 0.3381], ["Si", 0.8333, 0.1667, 0.3381], ["C", 0.1667, 0.6667, 0.3258], ["C", 0.3333, 0.0, 0.3258], ["C", 0.1667, 0.1667, 0.3258], ["C", 0.3333, 0.5, 0.3258], ["C", 0.5, 0.8333, 0.3258], ["C", 0.5, 0.3333, 0.3258], ["C", 0.6667, 0.6667, 0.3258], ["C", 0.8333, 0.0, 0.3258], ["C", 0.6667, 0.1667, 0.3258], ["C", 0.8333, 0.5, 0.3258], ["C", 0.0, 0.8333, 0.3258], ["C", 0.0, 0.3333, 0.3258], ["H", 0.1667, 0.6667, 0.3049], ["H", 0.3333, 0.0, 0.3049], ["H", 0.1667, 0.1667, 0.3049], ["H", 0.3333, 0.5, 0.3049], ["H", 0.5, 0.8333, 0.3049], ["H", 0.5, 0.3333, 0.3049], ["H", 0.6667, 0.6667, 0.3049], ["H", 0.8333, 0.0, 0.3049], ["H", 0.6667, 0.1667, 0.3049], ["H", 0.8333, 0.5, 0.3049], ["H", 0.0, 0.8333, 0.3049], ["H", 0.0, 0.3333, 0.3049], ["Si", 0.9985, 0.5023, 0.9999], ["Si", 0.1663, 0.8324, 0.0], ["Si", 0.9976, 0.0009, 0.9997], ["Si", 0.1656, 0.3321, 0.9998], ["Si", 0.3327, 0.668, 0.9997], ["Si", 0.333, 0.167, 0.9997], ["Si", 0.4972, 0.4962, 0.9989], ["Si", 0.6667, 0.8319, 0.0001], ["Si", 0.4985, 0.9977, 0.0002], ["Si", 0.667, 0.3326, 0.0003], ["Si", 0.8325, 0.668, 0.9999], ["Si", 0.8328, 0.1684, 1.0], ["C", 0.1656, 0.6664, 0.0124], ["C", 0.3323, 0.0001, 0.0118], ["C", 0.1657, 0.1657, 0.012], ["C", 0.3323, 0.4998, 0.0113], ["C", 0.5008, 0.8326, 0.0123], ["C", 0.4999, 0.3323, 0.012], ["C", 0.6641, 0.6638, 0.0117], ["C", 0.832, 0.0011, 0.0122], ["C", 0.6654, 0.1653, 0.0121], ["C", 0.8321, 0.5013, 0.0123], ["C", 1.0, 0.8347, 0.0118], ["C", 0.0001, 0.3351, 0.0118], ["Si", 0.1663, 0.6663, 0.049], ["Si", 0.3329, 0.0, 0.0488], ["Si", 0.1664, 0.1662, 0.0489], ["Si", 0.3331, 0.5, 0.0486], ["Si", 0.5003, 0.8331, 0.0489], ["Si", 0.5, 0.3332, 0.0488], ["Si", 0.6658, 0.6655, 0.0487], ["Si", 0.8329, 0.0003, 0.0489], ["Si", 0.6663, 0.166, 0.049], ["Si", 0.833, 0.5004, 0.049], ["Si", 0.0002, 0.8337, 0.0488], ["Si", 0.0003, 0.3339, 0.0488], ["C", 0.1667, 0.5, 0.0613], ["C", 0.3333, 0.8333, 0.0613], ["C", 0.1667, 1.0, 0.0613], ["C", 0.3333, 0.3333, 0.0613], ["C", 0.5, 0.6667, 0.0613], ["C", 0.5, 0.1667, 0.0613], ["C", 0.6667, 0.5, 0.0613], ["C", 0.8333, 0.8333, 0.0613], ["C", 0.6667, 1.0, 0.0613], ["C", 0.8333, 0.3333, 0.0613], ["C", 0.0, 0.6667, 0.0613], ["C", 0.0, 0.1667, 0.0613], ["Si", 0.1667, 0.5, 0.0982], ["Si", 0.3333, 0.8333, 0.0982], ["Si", 0.1667, 1.0, 0.0982], ["Si", 0.3333, 0.3333, 0.0982], ["Si", 0.5, 0.6667, 0.0982], ["Si", 0.5, 0.1667, 0.0982], ["Si", 0.6667, 0.5, 0.0982], ["Si", 0.8333, 0.8333, 0.0982], ["Si", 0.6667, 1.0, 0.0982], ["Si", 0.8333, 0.3333, 0.0982], ["Si", 0.0, 0.6667, 0.0982], ["Si", 0.0, 0.1667, 0.0982], ["C", 0.1667, 0.6667, 0.1105], ["C", 0.3333, 0.0, 0.1105], ["C", 0.1667, 0.1667, 0.1105], ["C", 0.3333, 0.5, 0.1105], ["C", 0.5, 0.8333, 0.1105], ["C", 0.5, 0.3333, 0.1105], ["C", 0.6667, 0.6667, 0.1105], ["C", 0.8333, 0.0, 0.1105], ["C", 0.6667, 0.1667, 0.1105], ["C", 0.8333, 0.5, 0.1105], ["C", 0.0, 0.8333, 0.1105], ["C", 0.0, 0.3333, 0.1105], ["Si", 0.1667, 0.6667, 0.1473], ["Si", 0.3333, 0.0, 0.1473], ["Si", 0.1667, 0.1667, 0.1473], ["Si", 0.3333, 0.5, 0.1473], ["Si", 0.5, 0.8333, 0.1473], ["Si", 0.5, 0.3333, 0.1473], ["Si", 0.6667, 0.6667, 0.1473], ["Si", 0.8333, 0.0, 0.1473], ["Si", 0.6667, 0.1667, 0.1473], ["Si", 0.8333, 0.5, 0.1473], ["Si", 0.0, 0.8333, 0.1473], ["Si", 0.0, 0.3333, 0.1473], ["C", 1.0, 0.5, 0.1595], ["C", 0.1667, 0.8333, 0.1595], ["C", 0.0, 0.0, 0.1595], ["C", 0.1667, 0.3333, 0.1595], ["C", 0.3333, 0.6667, 0.1595], ["C", 0.3333, 0.1667, 0.1595], ["C", 0.5, 0.5, 0.1595], ["C", 0.6667, 0.8333, 0.1595], ["C", 0.5, 1.0, 0.1595], ["C", 0.6667, 0.3333, 0.1595], ["C", 0.8333, 0.6667, 0.1595], ["C", 0.8333, 0.1667, 0.1595], ["Si", 1.0, 0.5, 0.1964], ["Si", 0.1667, 0.8333, 0.1964], ["Si", 0.0, 0.0, 0.1964], ["Si", 0.1667, 0.3333, 0.1964], ["Si", 0.3333, 0.6667, 0.1964], ["Si", 0.3333, 0.1667, 0.1964], ["Si", 0.5, 0.5, 0.1964], ["Si", 0.6667, 0.8333, 0.1964], ["Si", 0.5, 1.0, 0.1964], ["Si", 0.6667, 0.3333, 0.1964], ["Si", 0.8333, 0.6667, 0.1964], ["Si", 0.8333, 0.1667, 0.1964], ["C", 0.1667, 0.6667, 0.2088], ["C", 0.3333, 0.0, 0.2088], ["C", 0.1667, 0.1667, 0.2088], ["C", 0.3333, 0.5, 0.2088], ["C", 0.5, 0.8333, 0.2088], ["C", 0.5, 0.3333, 0.2088], ["C", 0.6667, 0.6667, 0.2088], ["C", 0.8333, 0.0, 0.2088], ["C", 0.6667, 0.1667, 0.2088], ["C", 0.8333, 0.5, 0.2088], ["C", 0.0, 0.8333, 0.2088], ["C", 0.0, 0.3333, 0.2088], ["H", 0.1667, 0.6667, 0.2296], ["H", 0.3333, 0.0, 0.2296], ["H", 0.1667, 0.1667, 0.2296], ["H", 0.3333, 0.5, 0.2296], ["H", 0.5, 0.8333, 0.2296], ["H", 0.5, 0.3333, 0.2296], ["H", 0.6667, 0.6667, 0.2296], ["H", 0.8333, 0.0, 0.2296], ["H", 0.6667, 0.1667, 0.2296], ["H", 0.8333, 0.5, 0.2296], ["H", 0.0, 0.8333, 0.2296], ["H", 0.0, 0.3333, 0.2296], ["O", 0.3434, 0.5238, 0.8167], ["O", 0.1678, 0.8222, 0.9678], ["Ta", 0.8111, 0.8255, 0.9421], ["O", 0.9649, 0.3081, 0.9259], ["Nb", 0.4665, 0.2754, 0.6349], ["Nb", 0.2525, 0.5134, 0.8511], ["O", 0.6815, 0.8265, 0.9683], ["Nb", 0.6629, 0.5008, 0.8537], ["O", 0.858, 0.002, 0.9254], ["O", 0.4876, 0.5481, 0.7681], ["O", 0.5222, 0.3934, 0.6635], ["Nb", 0.6561, 0.6174, 0.5934], ["O", 0.1744, 0.7008, 0.9252], ["O", 0.3111, 0.2759, 0.6149], ["O", 0.4814, 0.8025, 0.9224], ["O", 0.8294, 0.1771, 0.5668], ["O", 0.3374, 0.0937, 0.6489], ["O", 0.1673, 0.2008, 0.9246], ["O", 0.6314, 0.5221, 0.8159], ["O", 0.6641, 0.3079, 0.5673], ["Ta", 0.9208, 0.0942, 0.6374], ["O", 0.4841, 0.4748, 0.9671], ["O", 0.9005, 0.9643, 0.7015], ["O", 0.869, 0.3785, 0.6077], ["O", 0.2147, 0.3392, 0.8688], ["O", 0.0895, 0.5605, 0.6336], ["O", 0.3444, 0.6866, 0.5639], ["O", 0.9706, 0.8099, 0.9266], ["O", 0.3157, 0.1029, 0.8763], ["Nb", 0.0039, 0.1755, 0.9418], ["O", 0.5208, 0.5256, 0.873], ["O", 0.2461, 0.8, 0.6644], ["Nb", 0.7193, 0.2127, 0.5947], ["O", 0.8595, 0.5051, 0.9252], ["O", 0.8437, 0.6851, 0.9677], ["O", 0.132, 0.8204, 0.5677], ["O", 0.7733, 0.9057, 0.6501], ["O", 0.8342, 0.6207, 0.8634], ["Nb", 0.1732, 0.1965, 0.589], ["O", 0.3393, 0.2874, 0.7745], ["O", 0.3774, 0.9903, 0.921], ["O", 0.0267, 0.0045, 0.565], ["O", 0.375, 0.6015, 0.6625], ["O", 0.6676, 0.2103, 0.9181], ["O", 0.3362, 0.1796, 0.9675], ["O", 0.4235, 0.8502, 0.6208], ["O", 0.0636, 0.2825, 0.6133], ["O", 0.3696, 0.6623, 0.8749], ["O", 0.8432, 0.1847, 0.9677], ["O", 0.6717, 0.7038, 0.9174], ["Nb", 0.1631, 0.9228, 0.6612], ["O", 0.3558, 0.497, 0.9223], ["O", 0.1629, 0.3161, 0.9677], ["Ta", 0.0084, 0.8506, 0.593], ["O", 0.2558, 0.3152, 0.677], ["O", 0.5199, 0.513, 0.5656], ["Nb", 0.8044, 0.326, 0.9415], ["O", 0.0931, 0.5094, 0.8456], ["Ta", 0.2918, 0.684, 0.6421], ["Nb", 0.4789, 0.7963, 0.5894], ["O", 0.5838, 0.3122, 0.8691], ["Nb", 0.0105, 0.6742, 0.9417], ["O", 0.5741, 0.1992, 0.6186], ["Nb", 0.3581, 0.84, 0.9436], ["Nb", 0.4485, 0.4513, 0.7999], ["O", 0.0576, 0.0405, 0.6553], ["Nb", 0.3445, 0.3733, 0.7416], ["O", 0.3343, 0.686, 0.9683], ["O", 0.1229, 0.867, 0.6211], ["Nb", 0.4804, 0.6494, 0.9039], ["O", 0.1834, 0.0232, 0.6932], ["O", 0.2869, 0.5878, 0.6071], ["O", 0.9856, 0.5089, 0.9679], ["O", 0.6022, 0.4596, 0.6128], ["O", 0.4858, 0.9836, 0.9685], ["O", 0.6368, 0.6589, 0.6884], ["O", 0.0187, 0.0341, 0.6084], ["Ta", 0.8154, 0.8177, 0.6777], ["O", 0.3875, 0.3048, 0.8335], ["O", 0.8344, 0.685, 0.5666], ["Nb", 0.4969, 0.1178, 0.8939], ["O", 0.3545, 0.5248, 0.7169], ["Nb", 0.0983, 0.1487, 0.6913], ["O", 0.3087, 0.1766, 0.5671], ["O", 0.958, 0.7706, 0.6701], ["Nb", 0.4378, 0.4918, 0.6876], ["O", 0.1644, 0.3341, 0.5662], ["O", 0.5201, 0.9813, 0.5692], ["O", 0.6799, 0.3287, 0.9685], ["O", 0.5382, 0.0128, 0.8748], ["O", 0.7689, 0.092, 0.6167], ["O", 0.9618, 0.1958, 0.6685], ["Nb", 0.3548, 0.3221, 0.9425], ["O", 0.4455, 0.3065, 0.9138], ["O", 0.037, 0.5079, 0.5677], ["O", 0.6495, 0.8174, 0.5667], ["O", 0.1592, 0.2324, 0.7258], ["Nb", 0.0799, 0.4601, 0.6017], ["O", 0.4619, 0.3658, 0.717], ["Nb", 0.3639, 0.2876, 0.869], ["O", 0.5629, 0.7057, 0.61], ["O", 0.982, 0.0027, 0.9676], ["O", 0.838, 0.741, 0.612]]}, "definitions": "The barrier for holes is the channel's valence edge less the insulator's, and that for electrons is the insulator's conduction edge less the channel's. By our own rule, the glass's valence edge passes over one filled level for every 20 anions, which in oxides usually puts it 0.2 to 0.7 eV under the highest, and with nitrogen can put it further. Its conduction edge passes over up to as many empty levels that are spread over fewer than ten atoms.", "run_times": ["r²SCAN and HSE06 on the channel's crystal (8 atoms): 8 s on 16 vCPUs (Intel Xeon).", "melt, quench and vibrations of the glass with PET-MAD, 6 runs (105 atoms): 850 to 2,890 s each on 4 vCPUs (AMD EPYC, Intel Xeon).", "r²SCAN relaxation of the glass in the DFT code, 6 runs (105 atoms): 214 to 764 s each on 16 vCPUs (AMD EPYC, Intel Xeon).", "levels of the glass in the DFT code, once with HSE06 and twice with dielectric-dependent PBE0, 6 runs (105 atoms): 308 to 757 s each on 16 vCPUs (AMD EPYC, Intel Xeon).", "melt and quench of the insulator on the channel with PET-MAD, 10 runs (271 atoms): 1,265 to 3,935 s each on 16 vCPUs (AMD EPYC).", "r²SCAN relaxation of the stack in the DFT code, 10 runs (367 atoms): 213 to 912 s each on 16 vCPUs (AMD EPYC, Intel Xeon)."]}